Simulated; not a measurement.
{"formula": "Y2Ag2Te3Se", "space_group": "Cm", "property": "orbital make-up of the electronic states", "method": {"name": "r²SCAN+rVV10, with Löwdin's projections of the states", "program": "our DFT code", "known_error": "In our tests on 61 crystals, our DFT code and VASP agreed within 0.05 eV on a centre and 1 point on a share nine times in ten, but another choice of orbitals often changes a share by 10 to 60% of itself, and typically moves a centre by 0.1 eV, or by 0.3 for an early metal's d and 0.7 for a metal's p."}, "notes": ["Our DFT code projects the states on free atoms' orbitals, made orthogonal by Löwdin's method, and our own script averages over energy, so counts and shares are approximate.", "A shell's centre is the mean energy of the middle 80% of its filled states, over all its element's atoms, and its marks are the means around their 10% and 90% points. Its count includes its share of the bonds, so a formally empty shell has one too.", "Energies are from the valence-band top, and states are counted down to −12 eV, or −17 for Y 4d, Te 5s, Te 5p and Se 4p. A shell may have gaps between its marks, so its centre is a mean and needn't be a level. Weight in a distant band can pull a mark far out, and the centre too.", "The shares of the highest filled and the lowest empty state are means over any states that are degenerate with them. Those within 0.3 eV can differ, since a flatter band nearby can outweigh that state.", "The rest of the states lies in shells that aren't named, such as most elements' outer s, or in no orbital, as between the atoms. Most metals' empty p shells aren't projected on, so their neighbours' counts and shares take in part of that weight.", "The d shell of Y is wide enough to take in part of the neighbours' states, so its weight in the filled states can be too high.", "These states are calculated without spin–orbit coupling, which would split Se 4p and Te 5p.", "The remaining notes are on the crystal's structure and ground state.", "r²SCAN+rVV10 puts Cu's and Ag's filled d levels too high, so such a compound's gap is typically 0.6 to 1.1 eV too narrow, and can close."], "structure": {"cell": {"a": 9.727, "b": 10.187, "c": 4.517, "beta": 90.65}, "sites": [["Ag", "4b", 0, 0.2469, 0], ["Y", "2a", 0.2513, 0, 0.184], ["Y", "2a", 0.7235, 0, 0.7722], ["Te", "2a", 0.9422, 0, 0.2703], ["Te", "4b", 0.2483, 0.2047, 0.6934], ["Se", "2a", 0.5408, 0, 0.2542]], "relaxed_in": "r²SCAN+rVV10", "starting_structure": "a calculated one from the Open Quantum Materials Database"}, "values": {"filled_shells": {"Ag 4d": {"electrons_per_atom": 9.9, "centre_eV": -4.2, "lower_mark_eV": -4.8, "upper_mark_eV": -2.7}, "Y 4d": {"electrons_per_atom": 1.9, "centre_eV": null, "lower_mark_eV": null, "upper_mark_eV": -1.3}, "Te 5s": {"electrons_per_atom": 1.7, "centre_eV": -11.2, "lower_mark_eV": -11.6, "upper_mark_eV": -9.5}, "Te 5p": {"electrons_per_atom": 4.7, "centre_eV": -2.68, "lower_mark_eV": -4.8, "upper_mark_eV": -0.9}, "Se 4p": {"electrons_per_atom": 4.8, "centre_eV": -3.14, "lower_mark_eV": -4.8, "upper_mark_eV": -1.3}}, "shares_within_0.3_eV_of_the_valence_band_top_percent": {"Te 5p": 77, "Ag 4d": 11, "Se 4p": 5, "Y 4d": 3, "the rest": 4}, "shares_within_0.3_eV_of_the_conduction_band_bottom_percent": {"Y 4d": 71, "Te 5p": 5, "Te 5s": 1, "Ag 4d": 1, "Se 4p": 1, "the rest": 21}, "shares_of_the_highest_filled_state_percent": {"Te 5p": 80, "Ag 4d": 11, "Se 4p": 4, "Y 4d": 3, "the rest": 3}, "shares_of_the_lowest_empty_state_percent": {"Y 4d": 56, "Te 5p": 6, "Te 5s": 4, "Se 4p": 2, "Ag 4d": 1, "the rest": 30}}, "ground_state": {"method": "r²SCAN+rVV10", "program": "our DFT code", "energy_above_hull_meV_per_atom": 26, "magnetic_order": "none"}, "notes_on_the_results": {"notes": ["Part of Y 4d lies far down, among the s bands, which pull its lower mark down to −9.7 eV, and can pull its centre too, which comes out at −3.40 eV, so neither is given as a value."]}, "run_times": {"this_property": ["Our DFT code, r²SCAN+rVV10 single point with density of states (8 atoms, 112 k-points, 768-point k-mesh for the density of states): 40 s on 16 vCPUs (AMD EPYC)."]}}